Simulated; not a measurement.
{"formula": "Na3PS4", "space_group": "P-42_1c", "property": "relaxed structure and ground state", "method": {"name": "optB86b-vdW", "program": "VASP 6.6.1", "in_general": "The crystal is relaxed with density functional theory in VASP, a plane-wave PAW code, using optB86b-vdW, a nonlocal van der Waals functional, with spin. DFT starts from a learned potential's guess (PET-MAD or PET-OMat) where that lies near the starting structure, and from the starting structure too where the guess goes far. A few collinear magnetic orders are tried wherever a moment survives, and the relaxation keeps the starting symmetry unless such an order lowers it. All this is at 0 K, for perfectly ordered crystals, without zero-point energy, spin–orbit coupling or a Hubbard U. VASP gives the energies, forces and stresses, and our own optimiser moves the atoms and the cell, with the stress corrected for the finite cutoff."}, "structure": {"cell": {"a": 6.909, "c": 7.041}, "sites": [["Na", "2a", 0, 0, 0], ["Na", "4d", 0, 0.5, 0.0742], ["P", "2b", 0, 0, 0.5], ["S", "8e", 0.1544, 0.1921, 0.3318]], "relaxed_in": "optB86b-vdW", "starting_structure": "a measured one from the Crystallography Open Database", "before_relaxation": {"space_group": "P-42_1c", "cell": {"a": 6.959, "c": 7.083}, "sites": [["Na", "2a", 0, 0, 0], ["Na", "4d", 0, 0.5, 0.0719], ["P", "2b", 0, 0, 0.5], ["S", "8e", 0.1545, 0.1859, 0.3339]]}}, "values": {"volume_Å3_per_atom": 21.0, "density_g_per_cm3": 2.25, "formation_energy_eV_per_atom": -0.951, "band_gap_eV": 2.14, "least_direct_gap_eV": 2.14, "magnetic_order": "none"}, "measured": ["Measured at 300 K: a = 6.959 Å and c = 7.083 Å (Nishimura et al., Journal of Materials Chemistry A, 2017; COD 7229732). The relaxed volume is 2.0% smaller. In the measured cell, the relaxed fractional coordinates put every atom within 0.05 Å of its measured place."], "notes_on_the_results": {"notes": ["Relaxed Na₃PS₄: space group P-42_1c, 16 atoms in the primitive cell, 21.00 Å³ per atom, 2.25 g/cm³", "Neighbours: Na1 has 8 S (4 at 2.89 and 4 at 3.41 Å) [NaS₈ triangular dodecahedron]. Na2 has 6 S (2 at 2.81, 2 at 2.93 and 2 at 2.99 Å). P has 4 S at 2.07 Å. S has 1 P at 2.07 Å and 5 Na (4 at 2.81 to 2.99 and 1 at 3.41 Å). The shortest Na–Na distance is 3.49 Å and Na–P 3.49 Å.", "Formation energy: −0.951 eV per atom, from bcc Na (space group Im-3m), black P (space group Cmce; measured enthalpies usually start from red P or else from white P, which lies higher) and orthorhombic S₈ (space group Fddd).", "Magnetism: no moments survive from a start with parallel spins.", "Band gap (optB86b-vdW): 2.14 eV, direct, at Γ."]}, "run_times": {"this_calculation": ["VASP, optB86b-vdW single point, 2 runs (16 atoms): 33 s (3×3×3 k-mesh, spin-polarised, light settings) and 37 s (54 k-points) on 32 vCPUs (AMD EPYC).", "The learned potential PET-OMat, finite-difference Hessian to precondition DFT's relaxation (16 atoms): 10 s on 4 vCPUs (AMD EPYC).", "VASP, optB86b-vdW relaxation (16 atoms, 3×3×3 k-mesh, 3 steps): 91 s on 32 vCPUs (AMD EPYC).", "VASP, optB86b-vdW single point with band energies (16 atoms, 36 k-points, bands at 45 k-points): 56 s on 32 vCPUs (AMD EPYC).", "Together these used 1.9 vCPU-hours."]}}